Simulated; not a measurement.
{"formula": "Bi12GeO20", "space_group": "I23", "property": "the electronic and static permittivities, Born charges and optical vibrations at Γ", "method": {"name": "the dielectric response, starting from the crystal as relaxed in PBEsol", "program": "our DFT code", "run_in": "PBEsol", "as_run": ["Our DFT code calculated the response to a field and the vibrations at Γ by perturbation theory in PBEsol, for the relaxed crystal."], "by_quantity": ["birefringence: PBEsol, of the electrons alone, at long wavelengths; in size", "refractive index: PBEsol, of the electrons alone, at long wavelengths"], "in_general": "Perturbation theory gives the electronic permittivity and, except in most magnets, the Born charges. Where it can't take the ground state's functional, another stands in. Harmonic vibrations give the ions' part. Against measurements, r²SCAN's electronic permittivity was typically 5% off (HSE06's 2%), at worst 31% high or 66% low, and the top frequency 3%. Across 120 crystals, r²SCAN's static permittivity was typically 4% off below 20, and 21% above. Our DFT code gives the electrons' response and force constants. A repeat uses VASP. Our own scripts take slopes where runs give only forces or Berry phases, impose symmetry and sum rules, find the modes, and apply Gonze and Lee's formulas."}, "notes": ["Our DFT code calculated the response to a field and the vibrations at Γ by perturbation theory in PBEsol, for the relaxed crystal."], "values": {"electronic_permittivity": 6.49, "static_permittivity": 33.9, "refractive_index": 2.547, "birefringence": 0, "lowest_optical_vibration_at_Γ_in_cm⁻¹": 46, "highest_vibration_at_Γ_without_the_longitudinal_shift_in_cm⁻¹": 684, "highest_vibration_at_Γ_with_the_longitudinal_shift_in_cm⁻¹": 684}, "structure": {"cell": {"a": 10.119}, "sites": [["Bi", "24f", 0.0154, 0.1754, 0.6806], ["Ge", "2a", 0, 0, 0], ["O", "8c", 0.1015, 0.1015, 0.1015], ["O", "8c", 0.3038, 0.3038, 0.3038], ["O", "24f", 0.0108, 0.3676, 0.2474]], "relaxed_in": "PBEsol", "starting_structure": "a measured one from the Crystallography Open Database"}, "notes_on_the_results": {"notes": ["Electronic permittivity ε∞, with the ions held: 6.49. Well below the gap and above the vibrations, the mean gives a refractive index of 2.547.", "Born charges in e, as means over directions: Bi +4.31 (principal values +3.37, +4.49 and +5.07), Ge +3.29, O1 −2.67, O2 −2.86 (principal values −3.66, −3.66 and −1.27), O3 −2.74 (principal values −3.94, −2.65 and −1.64).", "Static permittivity, with the ions free and the cell held: 33.9. Of the 27.4 that the ions add to the mean, 6.41 comes from the vibration at 120 cm⁻¹ (kinetic energy 35% O, 34% Ge and 32% Bi), 6.25 from that at 103 cm⁻¹ (76% Bi and 20% O) and 3.78 from that at 229 cm⁻¹ (92% O). The lowest vibration that adds 0.1 or more is at 46 cm⁻¹ (97% Bi), and adds 1.95. The polar vibrations' mean frequency, weighted by what each adds and taken over inverse squares, is 99 cm⁻¹.", "Optical vibrations at Γ, without the longitudinal shift, run from 46 to 684 cm⁻¹, and number 96. The lowest one's kinetic energy is 97% Bi, and the highest one's 100% O. With the field that a long polar wave brings, the polar vibrations reach 664 cm⁻¹ at most, so the highest frequency is still the 684 of one that isn't polar."]}, "run_times": {"this_calculation": ["Our DFT code, PBEsol DFPT Γ-point phonons, permittivity and Born charges with their ground state (33 atoms, 3×3×3 k-mesh, 4×4×4 k-mesh for the field's response in a reduced basis): 9.0 min on 16 vCPUs (Intel Xeon)."]}}